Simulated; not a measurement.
{"formula": "BiIn2S4", "space_group": "Imma", "property": "Bader charges", "method": {"name": "r²SCAN+rVV10, with Bader's analysis of the density", "program": "our DFT code", "known_error": "In our tests on over 100 crystals, our DFT code's and VASP's mean charges of an element differed by 0.01 e in the median, and by about 0.3 e at most, in perchlorates, where our DFT code's match a calculation with all the electrons."}, "notes": ["Sites are numbered by element in the order of the structure's list, and are given only where an element's atoms differ by 0.05 e or more.", "A Bader charge is not an oxidation state: in a salt it's usually smaller, and in an alloy it also counts how the atoms share the space.", "Our own script averages the atoms' charges, and gives any maximum of the density on a bond between two like atoms of a non-metal or metalloid to those atoms.", "Electrons between the atoms, as in an electride, count as an atom's unless the density has a maximum there.", "The values leave out spin–orbit coupling.", "The remaining notes are on the crystal's structure and ground state.", "Another structure of this formula, one built by analogy with a form of BiGa₂S₄, in space group P4/nnc, lies 79 meV per atom below the crystal."], "structure": {"cell": {"a": 7.875, "b": 8.095, "c": 11.25}, "sites": [["Bi", "4a", 0, 0, 0], ["In", "4c", 0.25, 0.25, 0.25], ["In", "4e", 0, 0.25, 0.6342], ["S", "8h", 0, 0.024, 0.2501], ["S", "8i", 0.2487, 0.25, 0.0102]], "relaxed_in": "r²SCAN+rVV10", "starting_structure": "a calculated one from the Alexandria database"}, "values": {"mean_charges_e": {"Bi": 1.38, "In": 1.23, "S": -0.96}, "charges_of_unlike_sites_e": {"In1": 1.31, "In2": 1.14}, "mean_basin_volumes_Å3": {"Bi": 22.0, "In": 19.8, "S": 29.4}}, "ground_state": {"method": "r²SCAN+rVV10", "program": "our DFT code", "energy_above_hull_meV_per_atom": 120, "magnetic_order": "none"}, "notes_on_the_results": {"notes": ["The remaining notes are on the crystal's structure and ground state.", "Spin–orbit coupling takes the ground state's density of states at the Fermi level from 0.25 to 0.30 per eV per atom."]}, "run_times": {"this_property": ["Our DFT code, r²SCAN+rVV10 single point with Bader charges (14 atoms, 288 k-points): 13 s on 16 vCPUs (AMD EPYC)."]}}